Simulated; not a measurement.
{"formula": "La2FeC", "space_group": "Immm", "property": "magnetic ground state among collinear orders", "method": {"name": "r²SCAN+rVV10", "program": "dft", "known_error": "On metals of V to Ni other than oxides and halides in our tests, it told rightly whether a magnet has a net moment or is an antiferromagnet in 82 of 96, made strong magnets' net moments 14% too large on average, and gave moments to 13 of 22 that have no magnetic order. Its competing phases and elements may have used one too. Put on one zero, their energies agreed within 0.13 meV per atom in nine of ten, but about one magnetic run in fifty ended in another state."}, "notes": ["The moments are spins alone, and a site's is that within a sphere whose radius is about 0.4 of its atom's shortest bond.", "r²SCAN puts the magnetic metals Cr, Fe and Co too low in energy beside many of their compounds, so one that has been made can seem unstable, most of all where that element is among its competing phases.", "r²SCAN+rVV10 can give a metal moments that are too large, or that the real one lacks, and can choose the wrong order."], "caution": "Some of these results are doubtful; see the notes after them.", "values": {"magnetic_order": "antiferromagnetic", "kind_of_order_is_decided_in_this_method": true, "net_moment_μB_per_formula_unit": 0.0, "site_moments_μB": {"Fe": [2.11, -2.11]}, "list_of_orders": [{"order": "the ground state's order (spins opposed in none of the Fe–Fe pairs at 3.71 Å, all at 3.77 Å and half at 7.63 Å)", "energy_meV_per_magnetic_atom": -205}, {"order": "spins opposed in all of the Fe–Fe pairs at 3.71 Å, all at 3.77 Å and half at 7.63 Å", "energy_meV_per_magnetic_atom": -129}, {"order": "parallel spins", "energy_meV_per_magnetic_atom": 0}, {"order": "spins opposed in none of the Fe–Fe pairs at 3.71 Å, none at 3.77 Å and all at 7.63 Å", "energy_meV_per_magnetic_atom": 78}]}, "structure": {"cell": {"a": 3.753, "b": 3.704, "c": 14.625}, "sites": [["La", "4i", 0, 0, 0.3771], ["Fe", "2a", 0, 0, 0], ["C", "2b", 0, 0.5, 0.5]], "relaxed_in": "r²SCAN+rVV10", "starting_structure": "a calculated one from the Alexandria database"}, "ground_state": {"method": "r²SCAN+rVV10", "program": "dft", "energy_above_hull_meV_per_atom": 24}, "notes_on_the_results": {"notes": ["By their coarse meshes of k-points, the list's energies can be several meV off.", "Spins are parallel out to 3.70 Å, and opposed in all of the Fe–Fe pairs at 3.75 Å and in all at 5.27 Å. The spins form alternating (101) layers, 3.6 Å apart.", "This is the lowest state found from ten collinear starts. The list's distances and energies, per Fe, are from rougher runs with fewer k-points, on the structure relaxed from parallel spins. With the two compared states relaxed and with the full k-points, this state lies 218 meV per Fe below parallel spins. The list leaves out further states, from +202 up.", "In its magnetic order, a distortion strains the crystal by up to 0.5% and shifts atoms by up to 0.02 Å, which is averaged out in the structure that is given."]}}